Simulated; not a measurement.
{"formula": "MnV2(PO4)3", "space_group": "C2/c", "property": "magnetic ground state among collinear orders", "method": {"name": "r²SCAN+U (U = 1.7 eV on Mn and 1 eV on V)", "program": "dft", "known_error": "On oxides and halides with a U in our tests, it told rightly whether a magnet has a net moment or is an antiferromagnet in 158 of 184, missed measured ordered moments by 0.3 μB on average, and gave an order to 10 of 11 that really have none. Its competing phases and elements may have used one too. Put on one zero, their energies agreed within 0.13 meV per atom in nine of ten, but about one magnetic run in fifty ended in another state."}, "notes": ["The moments are spins alone, and a site's is that within a sphere whose radius is about 0.4 of its atom's shortest bond.", "The crystal's structure is within 0.1 Å of space group R-3c.", "With a U, an order of the d orbitals can distort a crystal far more than it really does."], "caution": "Some of these results are doubtful; see the notes after them.", "values": {"magnetic_order": "ferrimagnetic", "kind_of_order_is_decided_in_this_method": false, "net_moment_μB_per_formula_unit": 2.0, "magnetisation_T": 0.11, "site_moments_μB": {"Mn": 4.34, "V": -1.19}, "spin_polarisation_at_fermi_level_percent": -100, "whole_band_gap_of_the_insulating_spin_eV": 3.17, "list_of_orders": [{"order": "the ground state's order (spins opposed in all of the Mn–V pairs at 2.99 Å, all at 4.96 Å and none of the V–V pairs at 5.03 Å)", "energy_meV_per_magnetic_atom": -0.6}, {"order": "spins opposed in half of the Mn–V pairs at 2.99 Å, half at 4.96 Å and none of the V–V pairs at 5.03 Å", "energy_meV_per_magnetic_atom": -0.3}, {"order": "parallel spins", "energy_meV_per_magnetic_atom": 0}]}, "structure": {"cell": {"a": 14.715, "b": 8.558, "c": 8.496, "beta": 125.02}, "sites": [["Mn", "4c", 0.25, 0.25, 0], ["V", "8f", 0.1065, 0.2492, 0.1417], ["P", "4e", 0, 0.5404, 0.25], ["P", "8f", 0.1458, 0.1052, 0.5404], ["O", "8f", 0.035, 0.154, 0.5017], ["O", "8f", 0.0617, 0.4424, 0.1909], ["O", "8f", 0.0882, 0.3522, 0.9144], ["O", "8f", 0.1571, 0.1549, 0.3802], ["O", "8f", 0.161, 0.0736, 0.0565], ["O", "8f", 0.2358, 0.1795, 0.7354]], "relaxed_in": "r²SCAN+U (U = 1.7 eV on Mn and 1 eV on V)", "starting_structure": "a calculated one from the Materials Project"}, "ground_state": {"method": "r²SCAN+U", "program": "dft", "energy_above_hull_meV_per_atom": 4}, "notes_on_the_results": {"notes": ["By their coarse meshes of k-points, the list's energies can be several meV off.", "The polarisation is averaged over about 0.1 eV, and is negative since it favours the minority spin.", "The crystal's relaxation began in space group R-3c with 36 atoms in the primitive cell, and didn't keep that symmetry.", "The magnetic order is undecided, since the lowest states are too close to rank with confidence. One of them has a net moment of 3.0 μB per formula unit, and the values are for another. Spins are opposed in all of the Mn–V pairs at 2.97 Å.", "This is the lowest state found from 20 collinear starts. The list's distances and energies, per Mn or V atom, are from rougher runs with fewer k-points, on the structure relaxed from parallel spins. With the two compared states relaxed and with the full k-points, this state lies 2.0 meV per Mn or V atom below parallel spins. The list leaves out further states, from +3.8 up.", "The electrons with a U may settle in several states, and this is the lowest that a search found in this cell. The orbitals with a U have less symmetry than the starting structure, and the atoms were free to follow. A run that starts from free atoms' orbitals, with high parallel spins, ends instead in another metallic state. That lies 9 meV per atom above the lowest state that a search of the orbitals finds, with both on a starting guess that a learned potential had relaxed and DFT hadn't.", "The ground state's Fermi level lies about 0.6 eV above a gap of about 0.4 eV, with 4 electrons between them for every 36 atoms, and about 0.2 eV below a gap of about 0.5 eV, with 2 holes between them for every 36 atoms. It is a half-metal, with its gap in the majority spin.", "The crystal comes out as a metal with its U, which suits insulators: a U favours moments, and an order of charges or orbitals that would open a gap can be missed."]}}